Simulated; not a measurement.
{"material": "amorphous Ge₃₃Te₆₇", "family": "selector and phase-change alloys", "design": {"base": "Te", "second": "Ge", "second_percent": 33, "third": null, "third_percent": 0, "fourth": null, "fourth_percent": 0}, "nominal_atomic_percent": {"Ge": 33.0, "Te": 67.0}, "method": "One cell of this glass, which learned potentials quenched from the melt and DFT then relaxed. One cell's values scatter about the glass's. The melts were cooled under a load, which was chosen to bring six trial glasses near their measured densities. So fast a quench leaves more disorder than a real glass has, and the composition may really crystallise or unmix. VASP then calculated the cells in r²SCAN+rVV10 at one k-point, without spin. A cell counts as relaxed if no force is over 0.15 eV/Å. A learned potential proposes how the ions follow a strain or a field, and directions in which it slides are pinned. That can leave one cell's modulus a fifth too high. The moduli are Voigt's averages, an upper bound. Neighbours are counted within 0.4 Å of the sum of their covalent radii but not across four-membered rings, and their means are over the atoms. The mean bond length averages each kind of bond's median. The formation energy is from the elements' crystals and molecules, whose runs had their own cutoff and k-meshes, with no correction. The electrons' responses are plain r²SCAN's. The spectrum is of independent electrons on a finer mesh, with the empty bands raised by HSE06's shift. Tauc's line is fitted where α is 100,000 to 400,000 per cm. The index is at 1550 nm, from that spectrum alone. The index leaves out the defects' absorption, below the Tauc gap or under 0.25 eV in r²SCAN. A nearly gapless cell's index can be a fifth from the others'.", "check_against_measurements": {"summary": "Against measurements on chalcogenide films and glasses, this method's mean error, and its root-mean-square error in a change, were: density 3% low and 4% (32 cases, and 1 with no value); Young's modulus 14% low and 20% (32 cases); index 7% high and 11% (18 cases); dielectric constant κ 4% high and 24% (8 cases, and 2 with no value); Tauc gap 22% low and 29% (27 cases). Over amorphous materials of all sorts, they were 1% high and 2% for 50 bond lengths, and 1% high and 13% for 53 coordination numbers. Between like materials the Tauc gap did no better than predicting no change. There were too few cases to judge dielectric constant κ. No formation energy or thermal conductivity was compared.", "properties": {"density": {"bar": "met", "least_change_taken_as_resolved": "10%"}, "Young's modulus": {"bar": "missed, with an error in a change of 20%, against a bar of 13% and 44% for predicting no change", "least_change_taken_as_resolved": "22%"}, "refractive index": {"bar": "missed, with an error in a change of 11%, against a bar of 3.5% and 22% for predicting no change", "least_change_taken_as_resolved": "13%"}, "mean bond length": {"bar": "missed, with an error in a change of 2.7% among films, against a bar of 2% and 22% for predicting no change", "least_change_taken_as_resolved": "4%"}, "mean coordination number": {"bar": "missed, with an error in a change of 13% (15% among films), against a bar of 10% and 69% for predicting no change", "least_change_taken_as_resolved": "17%"}}, "failed": {"Tauc gap, between like materials": "an error in a change of 29%, against a bar of 9% and 24% for predicting no change"}}, "atoms_in_the_cell": {"Ge": 33, "Te": 67}, "density_g_per_cm3": 5.368, "youngs_modulus_gpa": 21.363, "mean_coordination": 2.72, "mean_bond_length_angstrom": 2.687, "formation_energy_ev_per_atom": 0.062, "bulk_modulus_gpa": 17.259, "shear_modulus_gpa": 8.257, "failures": [], "structure_from_the_learned_potential": {"cubic_cell_side_angstrom": 14.936, "positions_angstrom": {"Ge": [[2.182, 2.28, 12.388], [6.272, 3.896, 4.443], [11.908, 2.793, 0.533], [14.528, 8.267, 9.246], [4.198, 4.297, 10.49], [5.906, 14.663, 3.411], [7.118, 12.829, 7.043], [11.204, 9.109, 7.472], [9.14, 4.99, 6.352], [12.011, 1.189, 4.254], [6.934, 10.308, 7.52], [6.058, 13.527, 12.996], [9.469, 13.9, 7.328], [8.189, 14.16, 11.732], [2.423, 9.077, 0.24], [10.471, 7.194, 13.945], [14.196, 6.94, 12.429], [11.961, 14.534, 10.194], [2.04, 4.649, 4.748], [14.184, 10.322, 6.013], [2.99, 1.149, 4.011], [14.037, 0.323, 13.488], [4.536, 12.119, 9.757], [1.021, 11.121, 3.116], [1.195, 7.601, 3.389], [4.384, 6.195, 13.634], [13.504, 2.377, 12.262], [8.629, 10.878, 14.621], [4.825, 6.739, 7.348], [10.607, 11.738, 13.229], [7.288, 7.397, 1.357], [7.51, 7.724, 7.902], [13.241, 9.294, 0.227]], "Te": [[8.003, 8.266, 13.876], [9.748, 14.278, 13.771], [0.434, 2.448, 10.501], [4.375, 1.658, 11.181], [12.493, 0.223, 0.731], [5.63, 4.056, 7.974], [10.04, 14.475, 4.034], [7.027, 12.563, 4.415], [10.052, 10.936, 5.972], [14.625, 5.462, 4.047], [6.385, 3.391, 1.714], [6.831, 9.443, 2.856], [14.371, 0.591, 3.194], [11.675, 5.032, 6.982], [9.45, 10.492, 2.119], [11.379, 6.942, 1.405], [2.476, 6.097, 8.581], [5.785, 1.014, 14.056], [11.891, 11.599, 0.676], [5.292, 1.472, 5.32], [3.543, 14.044, 2.507], [12.368, 12.099, 4.982], [1.575, 0.594, 14.29], [2.826, 10.403, 8.842], [13.757, 4.117, 14.202], [12.52, 1.801, 6.787], [3.667, 12.934, 12.037], [12.804, 14.083, 7.714], [10.296, 5.039, 12.438], [4.954, 6.141, 1.292], [3.335, 10.126, 2.454], [4.443, 9.884, 6.669], [7.738, 1.603, 10.816], [8.928, 5.463, 1.961], [8.072, 5.036, 8.792], [6.234, 5.217, 12.037], [6.753, 10.749, 10.136], [13.608, 13.279, 11.858], [0.99, 8.809, 11.355], [0.427, 12.824, 1.249], [5.047, 14.057, 8.107], [13.087, 10.455, 8.781], [7.521, 0.644, 1.516], [9.62, 3.023, 14.144], [2.542, 3.234, 2.602], [6.103, 7.898, 10.685], [11.58, 3.522, 3.012], [9.778, 12.935, 9.959], [11.457, 2.143, 10.667], [9.728, 8.293, 9.373], [1.005, 0.915, 5.7], [12.059, 8.779, 12.608], [0.572, 10.804, 14.175], [8.271, 7.157, 5.321], [1.185, 12.117, 5.468], [12.349, 7.41, 5.792], [3.914, 6.46, 4.795], [8.685, 2.786, 5.092], [13.418, 6.081, 9.98], [1.864, 3.469, 7.073], [2.214, 4.937, 12.77], [6.216, 11.858, 0.054], [0.99, 8.011, 7.037], [1.148, 6.893, 0.79], [4.236, 8.802, 13.26], [14.04, 9.344, 3.175], [8.813, 1.463, 8.236]]}}, "structure_relaxed_by_dft": {"cubic_cell_side_angstrom": 15.016, "positions_angstrom": {"Ge": [[2.306, 2.254, 12.659], [6.093, 4.042, 4.321], [12.035, 2.861, 0.648], [14.652, 8.222, 9.287], [4.138, 4.263, 10.569], [6.081, 14.821, 3.382], [7.172, 12.976, 7.126], [11.257, 9.11, 7.599], [9.048, 5.09, 6.347], [12.126, 1.184, 4.391], [7.062, 10.386, 7.495], [6.139, 13.552, 13.026], [9.647, 13.934, 7.353], [8.301, 14.198, 11.816], [2.44, 9.132, 0.23], [10.532, 7.308, 14.049], [14.171, 6.885, 12.439], [11.955, 14.527, 10.317], [1.906, 4.671, 4.705], [14.355, 10.262, 6.157], [3.074, 1.156, 3.902], [14.172, 0.349, 13.608], [4.622, 12.194, 9.73], [1.014, 11.17, 3.246], [1.058, 7.505, 3.209], [4.385, 6.306, 13.706], [13.61, 2.435, 12.435], [8.704, 10.994, 14.758], [4.79, 6.653, 7.267], [10.709, 11.857, 13.329], [7.225, 7.53, 1.326], [7.466, 7.766, 8.023], [13.257, 9.332, 0.208]], "Te": [[8.045, 8.398, 13.935], [9.849, 14.392, 13.89], [0.567, 2.478, 10.749], [4.448, 1.564, 11.336], [12.58, 0.254, 0.763], [5.672, 4.002, 8.006], [10.14, 14.544, 4.471], [7.159, 12.728, 4.458], [10.126, 10.993, 6.128], [14.565, 5.377, 3.844], [6.325, 3.466, 1.625], [6.833, 9.6, 2.845], [14.442, 0.711, 3.138], [11.625, 5.056, 6.874], [9.508, 10.532, 2.181], [11.404, 6.932, 1.439], [2.536, 6.043, 8.618], [5.881, 1.08, 13.869], [11.959, 11.66, 0.716], [5.31, 1.54, 5.256], [3.755, 14.172, 2.373], [12.501, 11.954, 5.053], [1.643, 0.487, 14.496], [2.955, 10.399, 8.874], [13.982, 4.096, 14.445], [12.789, 1.828, 6.9], [3.748, 12.95, 12.037], [12.797, 14.168, 7.749], [10.46, 5.139, 12.539], [4.878, 6.296, 1.288], [3.288, 10.082, 2.538], [4.559, 9.884, 6.673], [7.727, 1.453, 10.63], [8.876, 5.552, 1.81], [8.069, 5.085, 8.842], [6.191, 5.327, 12.051], [6.834, 10.823, 10.15], [13.651, 13.348, 12.002], [1.035, 8.692, 11.408], [0.423, 12.84, 1.317], [4.924, 14.09, 7.965], [13.223, 10.451, 8.846], [7.652, 0.923, 1.593], [9.802, 3.132, 14.242], [2.539, 3.291, 2.566], [6.054, 7.976, 10.689], [11.386, 3.414, 3.122], [9.788, 12.849, 10.097], [11.608, 2.07, 10.71], [9.727, 8.308, 9.485], [1.119, 0.89, 5.624], [12.151, 8.856, 12.659], [0.508, 10.856, 14.331], [8.128, 7.252, 5.342], [1.138, 12.244, 5.583], [12.292, 7.461, 5.781], [3.614, 6.674, 4.774], [8.426, 2.934, 5.089], [13.385, 6.108, 9.95], [1.946, 3.376, 7.002], [2.256, 4.956, 12.841], [6.29, 12.025, 0.134], [1.023, 7.976, 7.055], [1.038, 6.968, 0.593], [4.275, 8.919, 13.303], [14.109, 9.387, 3.264], [9.384, 1.46, 8.424]]}}, "run_times": ["melt and quench on a learned NEP in LAMMPS, and an anneal on PET-MAD-S 1.6, 6 runs (100 atoms): 1,046 to 1,295 s each on 4 vCPUs (AMD EPYC).", "r²SCAN+rVV10 relaxation in VASP, 6 runs (100 atoms): 839 to 1,912 s each on 16 vCPUs (AMD EPYC, Intel Xeon).", "r²SCAN response to a field in VASP, with no result, 2 runs: 97 to 9,733 s each on 16 vCPUs (AMD EPYC).", "r²SCAN+rVV10 elastic constants in VASP, 6 runs (100 atoms): 921 to 1,418 s each on 16 vCPUs (AMD EPYC, Intel Xeon).", "HSE06 levels in VASP, 4 runs (100 atoms): 211 to 292 s each on 16 vCPUs (AMD EPYC, Intel Xeon).", "r²SCAN optical spectrum in VASP, 4 runs (100 atoms): 437 to 576 s each on 16 vCPUs (AMD EPYC, Intel Xeon).", "r²SCAN response to a field in VASP, 2 runs (100 atoms): 1,750 to 2,823 s each on 16 vCPUs (AMD EPYC, Intel Xeon).", "r²SCAN+rVV10 force constants in VASP, 2 runs (100 atoms): 495 to 605 s each on 16 vCPUs (AMD EPYC, Intel Xeon)."]}